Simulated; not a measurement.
{"formula": "SrYBO4", "space_group": "P2_1/m", "property": "phonon spectrum", "method": {"name": "harmonic phonons by finite displacements in r²SCAN", "program": "Our DFT code for the forces and phonopy 4.13 for the interpolation, with our own scripts for the force constants and sums", "known_error": "In our tests of r²SCAN, 11 of 136 crystals with a measured structure had an imaginary mode, and in 7 crystals whose lowest mode was at 20i to 73i cm⁻¹, VASP's lay within 9 cm⁻¹ of it."}, "notes": ["The LO–TO splitting is from Born charges and ε∞ found by perturbation theory in our DFT code with r²SCAN.", "The optical frequencies at Γ are without the shift of the longitudinal modes.", "The zone's boundary is listed only where a wave doubles the cell.", "Wavevectors q are in the reciprocal axes of the conventional cell.", "The remaining notes are on the crystal's structure and ground state.", "The gap in r²SCAN is typically 20 to 30% too narrow, by our tests."], "caution": "Some of these results are doubtful; see the notes after them.", "structure": {"cell": {"a": 5.016, "b": 5.213, "c": 6.773, "beta": 108.11}, "sites": [["Sr", "2e", 0.2023, 0.25, 0.4256], ["Y", "2e", 0.2826, 0.25, 0.961], ["B", "2e", 0.714, 0.25, 0.8051], ["O", "2e", 0.8728, 0.25, 0.0358], ["O", "2e", 0.9048, 0.25, 0.6759], ["O", "4f", 0.4723, 0.5226, 0.2348]], "relaxed_in": "r²SCAN", "starting_structure": "a calculated one from the Alexandria database"}, "values": {"has_imaginary_modes": null, "highest_frequency_cm-1": 1055, "optical_frequencies_at_gamma_cm-1": [12, 104, 116, 130, 134, 137, 159, 189, 209, 219, 246, 266, 275, 287, 302, 302, 312, 314, 322, 344, 347, 445, 471, 503, 548, 563, 571, 599, 615, 622, 658, 782, 786, 857, 871, 905, 914, 954, 959], "highest_longitudinal_frequency_at_gamma_cm-1": 1055, "frequencies_at_zone_boundary_cm-1": {"q = (0, 0, 1/2)": [24, 71, 82, 88, 93, 123, 142, 144, 156, 175, 182, 182, 200, 237, 274, 276, 286, 301, 302, 320, 335, 339, 355, 399, 454, 464, 511, 542, 561, 573, 600, 613, 630, 641, 784, 791, 878, 908, 909, 940, 956, 965], "q = (1/2, 0, 1/2)": [26, 45, 69, 95, 120, 131, 141, 146, 170, 177, 182, 194, 212, 219, 246, 268, 301, 308, 310, 317, 323, 324, 366, 373, 460, 462, 508, 528, 562, 581, 620, 626, 634, 656, 786, 789, 837, 866, 909, 910, 977, 1041], "q = (1/2, 0, 0)": [41, 41, 84, 113, 114, 121, 129, 129, 156, 177, 199, 214, 214, 224, 249, 263, 298, 310, 314, 319, 321, 338, 358, 365, 454, 468, 526, 539, 559, 583, 600, 621, 631, 644, 788, 795, 854, 864, 905, 914, 1007, 1014], "q = (0, 1/2, 1/2)": [67, 67, 114, 114, 121, 121, 163, 163, 178, 178, 186, 186, 240, 240, 267, 267, 295, 295, 296, 296, 345, 345, 360, 360, 484, 484, 531, 531, 588, 588, 605, 605, 623, 623, 780, 780, 851, 851, 942, 942, 978, 978], "q = (1/2, 1/2, 0)": [79, 79, 107, 107, 132, 132, 139, 139, 169, 169, 212, 212, 221, 221, 258, 258, 289, 289, 326, 326, 341, 341, 377, 377, 476, 476, 513, 513, 582, 582, 613, 613, 631, 631, 783, 783, 847, 847, 943, 943, 986, 986], "q = (1/2, 1/2, 1/2)": [81, 81, 131, 131, 138, 138, 152, 152, 177, 177, 183, 183, 210, 210, 258, 258, 294, 294, 326, 326, 340, 340, 363, 363, 479, 479, 515, 515, 582, 582, 624, 624, 628, 628, 779, 779, 850, 850, 942, 942, 983, 983], "q = (0, 1/2, 0)": [88, 88, 100, 100, 112, 112, 130, 130, 170, 170, 210, 210, 250, 250, 264, 264, 286, 286, 299, 299, 345, 345, 368, 368, 475, 475, 524, 524, 589, 589, 608, 608, 630, 630, 777, 777, 851, 851, 940, 940, 979, 979]}, "dispersion_cm-1": {"(ζ, 0, 0)": {"ζ = 0": [0, 0, 0, 12, 116, 116, 130, 134, 137, 159, 189, 211, 219, 246, 266, 275, 302, 302, 312, 313, 322, 342, 344, 445, 446, 471, 503, 552, 563, 571, 600, 615, 622, 659, 782, 794, 863, 871, 905, 914, 954, 1044], "ζ = 1/4*": [11, 40, 58, 76, 114, 118, 119, 145, 146, 163, 197, 214, 222, 234, 256, 270, 304, 306, 308, 318, 320, 331, 347, 411, 449, 470, 520, 546, 560, 578, 600, 619, 625, 651, 786, 794, 859, 868, 905, 914, 975, 1036], "ζ = 1/2": [41, 41, 84, 113, 114, 121, 129, 129, 156, 177, 199, 214, 214, 224, 249, 263, 298, 310, 314, 319, 321, 338, 358, 365, 454, 468, 526, 539, 559, 583, 600, 621, 631, 644, 788, 795, 854, 864, 905, 914, 1007, 1014]}, "(0, ζ, 0)": {"ζ = 0": [0, 0, 0, 83, 104, 116, 134, 137, 159, 189, 189, 209, 219, 246, 267, 275, 287, 302, 312, 314, 322, 344, 347, 402, 452, 471, 503, 548, 564, 571, 599, 615, 622, 658, 782, 786, 857, 871, 914, 954, 959, 999], "ζ = 1/4*": [45, 56, 81, 102, 105, 115, 128, 139, 166, 180, 204, 209, 219, 259, 267, 274, 289, 289, 304, 305, 330, 345, 347, 395, 463, 476, 508, 538, 575, 582, 602, 613, 624, 647, 779, 782, 851, 863, 932, 948, 959, 995], "ζ = 1/2": [88, 88, 100, 100, 112, 112, 130, 130, 170, 170, 210, 210, 250, 250, 264, 264, 286, 286, 299, 299, 345, 345, 368, 368, 475, 475, 524, 524, 589, 589, 608, 608, 630, 630, 777, 777, 851, 851, 940, 940, 979, 979]}, "(0, 0, ζ)": {"ζ = 0": [0, 0, 0, 12, 107, 116, 130, 134, 137, 159, 189, 219, 246, 254, 266, 275, 287, 302, 302, 312, 322, 344, 344, 409, 445, 471, 503, 549, 563, 571, 599, 615, 622, 659, 782, 789, 871, 905, 914, 940, 954, 970], "ζ = 1/4*": [19, 42, 50, 83, 99, 119, 120, 140, 149, 158, 187, 211, 228, 241, 271, 275, 287, 302, 303, 321, 322, 343, 350, 404, 449, 468, 506, 546, 562, 572, 600, 614, 624, 651, 783, 790, 874, 906, 912, 940, 955, 968], "ζ = 1/2": [24, 71, 82, 88, 93, 123, 142, 144, 156, 175, 182, 182, 200, 237, 274, 276, 286, 301, 302, 320, 335, 339, 355, 399, 454, 464, 511, 542, 561, 573, 600, 613, 630, 641, 784, 791, 878, 908, 909, 940, 956, 965]}}, "density_of_states": {"bin_width_cm-1": 100, "percent_of_modes": [8, 19, 15, 15, 5, 10, 9, 5, 5, 9, 1], "percent_imaginary": "<0.1"}, "mean_frequency_cm-1": null, "zero_point_energy_meV_per_atom": null, "vibrational_entropy_J_per_K_mol_atoms": null, "isochoric_heat_capacity_J_per_K_mol_atoms": null}, "ground_state": {"method": "r²SCAN", "program": "our DFT code", "energy_above_hull_meV_per_atom": 62, "magnetic_order": "none"}, "notes_on_the_results": {"notes": ["The force constants are from frozen waves at 8 distinct wavevectors, on a superlattice that is at least 10 Å across. One more wave was calculated, where the interpolation was imaginary.", "It isn't settled whether any mode is imaginary. The lowest calculated mode is 13i cm⁻¹ at q = (1/4, 0, −1/8). That mode's stiffness is within the calculation's noise of zero. It has 56% of its kinetic energy on O and 33% on Y, and moves the atoms mostly along b. O moves furthest.", "The sums over the modes don't count as values, since they need every mode to be real, which is in doubt. With every imaginary mode taken as a real one of the same size, the sums over the zone give a mean frequency of 427 cm⁻¹, a zero-point energy of 79.4 meV per atom, and at 298 K an entropy of 18.2 and a heat capacity of 17.4 J/(K·mol of atoms). The lowest gap in the spectrum runs from 484 to 502 cm⁻¹.", "The dispersion's lines are in the reciprocal axes of the conventional cell, and run from Γ up to the wave that doubles the primitive cell. A point with * is interpolated, which is least sure for the lowest branches, and can make a real mode imaginary. At ζ = 0 the longitudinal modes have their shift for that direction. Here the interpolation may well make the lowest modes too soft.", "The remaining notes are on the crystal's structure and ground state.", "The crystal lies 62 meV per atom above another structure of this formula, one built by analogy with a form of CaYBO₄, in space group Pnma."]}, "run_times": {"this_property": ["Our DFT code, r²SCAN single point, 28 runs (14 atoms): from 26 s to 59 s (both of those: 96 k-points) on 4 vCPUs (Intel Xeon), summing to 18 min.", "Our DFT code, r²SCAN single point, 96 runs: from 9 s (28 atoms, 48 k-points) to 78 s (112 atoms, 8 k-points) on 16 vCPUs (Intel Xeon), summing to 38 min.", "Our DFT code, r²SCAN DFPT permittivity and Born charges with their ground state (14 atoms, 60 k-points, further k-points of its own for the field's response): 15 s on 16 vCPUs (Intel Xeon).", "phonopy, phonon spectrum and thermal properties from given force constants (14 atoms): 5 s on 4 vCPUs (AMD EPYC).", "phonopy, phonon density of states from given force constants (14 atoms): 3 s on 4 vCPUs (AMD EPYC).", "phonopy, phonon dispersion from given force constants (14 atoms): 2 s on 4 vCPUs (AMD EPYC).", "Together these used 11 vCPU-hours."]}}